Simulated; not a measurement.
{"property": "binding of a point defect to a dislocation", "host": "SiC", "host_structure": "zinc-blende", "dislocation": "Lomer edge dislocation", "burgers_vector": "1/2⟨110⟩, 3.08 Å long", "line": "⟨110⟩", "glide_plane": "{001}", "core": "Si core", "form": "5/7 ring (rings as seen along the line)", "defect": "Ti in place of Si", "series": ["Substitutes for Si, and its vacancy, at the Lomer edge dislocation (Si core) in 3C-SiC, by defect", "Ti in place of Si at the dislocations of 3C-SiC, by dislocation"], "definition": "The defect's energy in the perfect crystal less that at its best place found at the core, each over the same cell without it, so that a positive value means attraction. The defect is defined by the atoms added and removed, and may take any shape. The main value has the Fermi level at the middle of each method's own gap, and on each side the charge that HSE06 makes stable there, among those found. The cores' own bands keep their filling.", "cell": "A periodic cell of 560 atoms, 12.3 Å long along the line, has two straight dislocations of opposite sign. Each lies 15 Å from the nearest other, and the cell was strained to cancel its mean stress, except along the line. The two cores are chemically unlike. One dislocation takes the defect.", "method": "Plane-wave PAW DFT in our DFT code, at 0 K, with no vibrations or spin–orbit coupling. Every run has a cutoff of 330 eV (the middle of its fade, and below the program's default for many elements) and Gaussian smearing of 0.01 eV. r²SCAN relaxed the structures, at its own lattice. The values in HSE06 and a dielectric-dependent r²SCAN hybrid (15.3% exact exchange, which is 1/ε∞ in r²SCAN) are single points on those. Each supercell's energy follows our DFT code's search for lower electronic states, magnetic ones included. The reference is a perfect supercell of 576 atoms with the same length along the line. Forces are under 0.02 eV/Å, at the k-point (¼, ¼, ¼). Charged cells have Kumagai and Oba's correction, with r²SCAN's static permittivity (a mean of 9.8), and the two cells are aligned by the potential at the atoms farthest from the cores. A charge counts only where our own test finds its carriers bound to the defect, and not spread through the cell or along a core. A carrier that only a hybrid's own relaxation would trap is missed.", "search": "At the core the learned potential PET-MAD made 53 relaxations, from unlike sites and from random leaps. At each charge of the main search another learned potential relaxed 30 starts. DFT relaxed 10 structures: the lowest of those and some sites picked for their strain or bonding, and at other charges its own lowest and some with a bond opened. The perfect crystal was searched likewise, with 3 in DFT.", "known_errors": "This kind of calculation missed its small check against measurements. In Si, r²SCAN binds neutral O 44% and neutral B 90% more strongly than measured, and neutral Au 53% more weakly, though measurements average over sites. A weaker check of sites, mostly against images of nitride alloys, passed with 9 of 10: in eight cases in GaN, AlN and diamond (four from one experiment) r²SCAN puts the solute on the observed side of the core, as its size alone would, and in GaN it picks the dislocation that gathers more Al, but not the one that gathers more Mg. Binding energies in other hosts, and the charge levels, are unchecked. In 15 repeats, a cell with 1.8 times the atoms changed r²SCAN's binding by 0.025 eV (3%) on average, and by up to 0.08 eV (20%) for a charged dopant in GaAs. In 5, a longer line changed it by 0.016 eV (1%) on average. In 29 random cases, two searches from different seeds, one twice as wide and neither with exchanges of atoms, gave main values within 0.05 eV in 25. For a vacancy and an interstitial in SiC they differed by 0.6 and 0.7 eV (19 and 66%). In 6 cases the energy at some charge differed by over 0.1 eV, so the other charges and the levels are less sure. On 67 bindings in 14 semiconductors, r²SCAN in VASP differed by 0.024 eV (2%) on average, and at most by 0.18 eV (43%), for Cu in InP. That leaves out five in which VASP ended in another spin state, and those in which it gave no value. In 58 tests of r²SCAN, PBEsol and RPBE on small cells, these settings gave forces within 0.5% of those at 600 eV with the default cores.", "doubts": ["Some of these results are doubtful; see the notes after them."], "charge": {"at_the_core": 0, "in_the_perfect_crystal": 0}, "binding_energy_eV": {"r²SCAN": 1.27, "HSE06": 1.27, "dielectric-dependent r²SCAN hybrid": 1.28}, "agreement": "All find attraction. They span 0.01 eV, or 1% of their mean size.", "by_charge": {"+2": {"r²SCAN at the core": "leaves holes in a band", "r²SCAN in the perfect crystal": "leaves holes in a band"}, "0": {"r²SCAN at the core": "4 C at 2.02–2.27 Å, 0.0 μB", "r²SCAN in the perfect crystal": "4 C at 2.00 Å, 0.0 μB", "binding_eV": {"r²SCAN": 1.27, "HSE06": 1.27}}, "−2": {"r²SCAN at the core": "leaves electrons in a band", "r²SCAN in the perfect crystal": "leaves electrons in a band"}}, "charge_levels": {"about": "Transitions between the charges that count, in eV above the perfect crystal's valence edge, so with no shallow, hydrogen-like ones. HSE06 has only the charges that r²SCAN makes stable in or near its gap, at the core or in the crystal. The core's are given only within the window in which the clean core stays neutral, as judged by the clean array's bands and by opening a bond to trap two carriers.", "r²SCAN": {"crystal's_gap": 1.72, "in_the_perfect_crystal": "none found", "window": [0.34, 1.66], "at_the_core": "none found", "binding_eV_with_the_Fermi_level_at_the_window's_ends": [1.27, 1.27]}, "HSE06": {"crystal's_gap": 2.23, "in_the_perfect_crystal": "none found", "window": [0.34, 2.18], "at_the_core": "none found", "binding_eV_with_the_Fermi_level_at_the_window's_ends": [1.27, 1.27]}}, "by_place": {"about": "r²SCAN's binding at each unlike place that it relaxed, with the charge 0 there and in the perfect crystal. ", "columns": ["x from the core's middle (Å)", "y", "the clean site's volume (% over the crystal's)", "nearest atoms", "binding (eV)"], "rows": [[-1.8, 0.3, 14.5, "4 C at 2.02–2.27 Å", 1.27], [0.0, 2.4, 12.6, "4 C at 2.05–2.11 Å", 0.98], [-3.2, 2.6, 5.4, "4 C at 2.02–2.09 Å", 0.46], [-7.8, 4.9, 0.0, "4 C at 1.98–2.03 Å", 0.06, "between the dislocations"], [0.0, -4.4, -11.1, "4 C at 1.93–1.96 Å", -0.75], [-1.2, -2.2, 13.5, "3 C + 1 Si at 1.93–2.41 Å", -1.15]]}, "structures_in_r²SCAN": {"about": "Of the main states. Atoms are given in Å from the guest, with z along the line, and at the core y normal to {001}. The crystal's nearest neighbours are 1.89 Å apart. A Löwdin charge depends on its basis, and suits only a comparison of the two places.", "clean_core": {"period_ang": 3.08, "in_6.16_ang_of_line": {"rings_of_3_4_5_or_7_atoms": {"5": 4, "7": 4}, "atoms_without_their_four_usual_neighbours": {"Si bonded to 3 C and 1 Si": 4}}, "shortest_and_longest_bonds_ang": {"Si–C": [1.8, 2.18], "Si–Si": [2.3, 2.3]}, "least_and_greatest_bond_angle_deg": [97, 129]}, "at_the_core": {"ang_from_the_core's_middle": 1.9, "side": "level with its middle", "clean_site's_Voronoi_volume_percent_over_the_crystal's": 14.5, "clean_site's_neighbours": {"C": 4}, "electron's_potential_energy_at_the_clean_site_over_the_far_atoms'_eV": -0.41, "nearest_atoms": "4 C at 2.02–2.27 Å", "ang_off_its_site": 0.13, "host_atoms_that_moved_over_0.3_bonds": 0, "Lowdin_charge_e": 1.19, "moment_added_to_the_cell_muB": 0.0, "atoms": ["Ti 0.00 0.00 0.00", "C -0.55 -1.12 1.59", "C -0.55 -1.12 -1.59", "C -1.64 1.20 0.00", "C 2.03 1.02 0.00", "Si 0.65 -2.49 1.54", "Si 0.65 -2.49 -1.54", "Si -0.16 -0.02 -3.09", "Si -0.16 -0.02 3.09", "Si -1.46 2.31 -1.54", "Si -1.46 2.31 1.54", "Si 1.89 2.14 -1.53", "Si 1.89 2.14 1.53", "Si -3.33 0.14 0.00"]}, "in_the_perfect_crystal": {"nearest_atoms": "4 C at 2.00 Å", "ang_off_its_site": 0.0, "host_atoms_that_moved_over_0.3_bonds": 0, "Lowdin_charge_e": 1.16, "moment_added_to_the_cell_muB": 0.0, "relaxation_volume_from_the_cell's_pressure_ang3": 5.3, "atoms": ["Ti 0.00 0.00 0.00", "C 0.95 -0.67 -1.63", "C 0.95 -0.67 1.63", "C -1.89 -0.67 0.00", "C 0.00 2.00 0.00", "Si 0.00 0.00 3.10", "Si 0.00 0.00 -3.10", "Si -2.69 0.00 1.55", "Si -0.89 2.53 1.55", "Si -2.69 0.00 -1.55", "Si -0.89 2.54 -1.55", "Si -1.79 -2.53 0.00", "Si 1.79 2.53 0.00", "Si 0.90 -2.53 1.55", "Si 2.69 0.00 1.55", "Si 0.90 -2.53 -1.55", "Si 2.69 0.00 -1.55"]}}, "notes_on_the_results": {"doubts": ["So whatever happens over about 5 Å from a core may owe more to the cell than to a lone dislocation."]}, "run_times": ["r²SCAN relaxation of the host alone in the dipole's cell, with a search for lower electronic states, in our DFT code (560 atoms): 261 s on 16 vCPUs (AMD EPYC).", "a search of a defect's sites and shapes, with the learned potential PET-MAD, 2 runs (560 to 576 atoms): 184 to 310 s each on 16 vCPUs (AMD EPYC).", "r²SCAN relaxation of the defect in the dipole's cell, with a search for lower electronic states, in our DFT code, 10 runs (560 atoms): 22 to 37 s each on one H100.", "relaxations with a learned potential, and not DFT, 6 runs (560 to 576 atoms): 4 to 10 s each on one shared H100.", "HSE06 single point of the defect in the dipole's cell, with a search for lower electronic states, in our DFT code (560 atoms): 48 s on one H100.", "HSE06 single point of the host alone in the dipole's cell, with a search for lower electronic states, in our DFT code (560 atoms): 32 s on one H100.", "r²SCAN relaxation of carriers that the clean core traps, in the dipole's cell, with a search for lower electronic states, in our DFT code, 2 runs (560 atoms): 277 to 365 s each on 16 vCPUs (AMD EPYC).", "dielectric-dependent r²SCAN hybrid single point of the defect in the dipole's cell, with a search for lower electronic states, in our DFT code (560 atoms): 60 s on one H100.", "dielectric-dependent r²SCAN hybrid single point of the host alone in the dipole's cell, with a search for lower electronic states, in our DFT code (560 atoms): 39 s on one H200.", "r²SCAN relaxation of the host alone in the perfect supercell, with a search for lower electronic states, in our DFT code (576 atoms): 245 s on 16 vCPUs (AMD EPYC).", "r²SCAN relaxation of the defect in the perfect supercell, with a search for lower electronic states, in our DFT code, 3 runs (576 atoms): 22 to 32 s each on one H100.", "HSE06 single point of the defect in the perfect supercell, with a search for lower electronic states, in our DFT code (576 atoms): 35 s on one H100.", "HSE06 single point of the host alone in the perfect supercell, with a search for lower electronic states, in our DFT code (576 atoms): 29 s on one H200.", "dielectric-dependent r²SCAN hybrid single point of the defect in the perfect supercell, with a search for lower electronic states, in our DFT code (576 atoms): 42 s on one H100.", "dielectric-dependent r²SCAN hybrid single point of the host alone in the perfect supercell, with a search for lower electronic states, in our DFT code (576 atoms): 36 s on one H200."]}